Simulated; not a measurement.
{"formula": "Cs2KYAs2", "space_group": "Ibam", "property": "refractive index and optical absorption", "method": {"name": "r²SCAN+rVV10 by independent particles, moved to HSE06's gap, without excitons, local fields, phonons or spin–orbit coupling", "program": "dft", "known_error": "In our tests on 54 crystals with direct gaps over 1.2 eV, it missed the refractive index measured below the gap by 3% on average, while Abbe numbers were about a quarter too high, and absorption near the edge was often only half the measured."}, "notes": ["The onsets share the error of HSE06's gap. In our tests on 150 semiconductors to which it gave 1 to 4 eV, HSE06 missed the measured gap by 0.3 eV on average, and was up to about 1 eV too narrow in ionic ones.", "The remaining notes are on the crystal's structure and ground state.", "The gap in r²SCAN+rVV10 is typically 20 to 30% too narrow, by our tests."], "caution": "Some of these results are doubtful; see the notes after them.", "structure": {"cell": {"a": 7.695, "b": 16.24, "c": 7.34}, "sites": [["Cs", "8j", 0.222, 0.1841, 0], ["K", "4a", 0, 0, 0.25], ["Y", "4b", 0.5, 0, 0.25], ["As", "8j", 0.2002, 0.4064, 0]], "relaxed_in": "r²SCAN+rVV10", "starting_structure": "a guess, made by putting other elements into another crystal's structure, and relaxing or resizing it with learned potentials"}, "values": {"refractive_index_at_long_wavelengths": 2.41, "electronic_permittivity": 5.81, "refractive_index_at_589_nm": 2.85, "refractive_index_at_589_nm_by_polarisation": {"along a": 2.69, "along b": 2.86, "along c": 3.01}, "birefringence_at_long_wavelengths": 0.154, "birefringence_at_589_nm": 0.318, "abbe_number": null, "onset_of_direct_absorption_at_1_per_μm_eV": 1.94, "onset_above_band_gap_eV": 0.09, "onset_of_direct_absorption_at_10_per_μm_eV": 2.55, "direct_absorption_at_589_nm_per_μm": 2.4, "efficiency_of_an_ideal_solar_cell_0.5_μm_thick_by_direct_absorption_percent": 22.3}, "ground_state": {"method": "r²SCAN+rVV10", "program": "dft", "energy_above_hull_meV_per_atom": 0, "magnetic_order": "none"}, "notes_on_the_results": {"notes": ["Every transition is moved up by 0.22 eV, which makes the least direct gap 1.87 eV, as in HSE06. The band gap in HSE06 is 1.84 eV, and without phonons nothing is absorbed between the two.", "The transition across r²SCAN+rVV10's least direct gap, at Γ, is forbidden or nearly so: its Kane energy 2|p|²/m is under 0.01 eV. The first transition at that point whose mean Kane energy is 1 eV or more lies 0.03 eV higher.", "Some polarisation reaches 1 per μm at 1.90 eV, and at 2.34 eV all of them do, a spread of 0.43 eV. By axis, it is first reached at 2.34 eV along a, 2.25 eV along b and 1.90 eV along c.", "Up to 9 eV, the mean ε₂, smoothed by 0.1 eV, has a peak of 9.5 at 4.2 eV.", "Light of 589 nm lies above the direct gap, so the index there is the real part of a complex one, which we haven't tested and which can change fast with the wavelength. The mean index rises by 0.4054 from 656 to 486 nm, for an Abbe number of 4.6, which doesn't count, since the crystal absorbs at or near those wavelengths.", "Sunlight (AM1.5G) offers 18.4 mA/cm² above the band gap of 1.84 eV, of which a film 500 nm thick on a mirror, with no reflection at its front, absorbs 15.7. With only the radiative loss of a perfect absorber with that gap, a film's efficiency would be 22.3%."]}, "run_times": {"this_property": ["HSE06 single point with band energies (12 atoms, 3×3×3 k-mesh, bands at 2 k-points): 19 s on 16 vCPUs (AMD EPYC).", "r²SCAN+rVV10 single point with independent-particle optics (12 atoms, 36 k-points, 18-point k-mesh for the optics, 156 bands, k·p interpolation between the k-points): 72 s on 4 vCPUs (Intel Xeon).", "r²SCAN+rVV10 single point with independent-particle optics (12 atoms, 36 k-points, 1 k-point for the optics, 36 empty bands): 41 s on 4 vCPUs (AMD EPYC).", "Together these used 13 vCPU-minutes."]}}